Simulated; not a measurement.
{"step": "Me-amd* + CH3OH* → HMe-amd* + CH3O*", "abbreviations": {"HMe-amd": "N,N'-dimethylacetamidine, C4H10N2", "Me-amd": "N,N'-dimethylacetamidinate, C4H9N2"}, "face": "Ru(10-15)", "about": "Part of a network of reactions for the thermal atomic layer deposition of Ru on itself. The slab was cut from the crystal at rev-vdW-DF2's lattice (a = 2.711, c = 4.276 Å), and is 7.2 Å thick, with its lowest 50% of atoms held. It has narrow (0001) terraces, between steps of both close-packed sorts. In rev-vdW-DF2's tests of this slab with Cl, CO and an adatom, a finer k-mesh than the energies' moved an energy of adsorption by up to 0.01 eV (0.6%), a wider cell (where the site was the same) by 0.01 eV (0.6%), and more held layers by 0.13 eV (7.0%), where the percentages are of those energies' mean size.", "method": "Plane-wave PAW DFT in our DFT code. rev-vdW-DF2 made the structures and vibrations, from starts that learned potentials proposed, and r²SCAN+rVV10, optB88-vdW and RPBE are single points on those structures. optB88-vdW is close kin to rev-vdW-DF2, so their agreement shows little, and RPBE has no dispersion, so it binds large fragments too weakly. A star marks what is adsorbed. Each fragment is alone in its cell on a clean face, where a film that grows is crowded and rough. Energies are electronic, with no zero-point energy unless they say so. The slab is Ru80, with its lowest 40 atoms held, in a cell of 1.35 nm² by 25 Å, with a dipole correction. Its k-mesh is 2×2 shifted for structures and 3×3 for energies, which are extrapolated from a Gaussian smearing of 0.2 eV. Each energy had a search for lower electronic states. rev-vdW-DF2's also tested for a magnet, and the other methods have spin only where it found one. Wavenumbers are with the slab held still, so by the reduced mass the stretch of a bond to one of its atoms is too low, by up to about half where that atom is much the lighter. Reactants and products are each at their lowest found, and apart, from runs that aren't among those timed here. Atoms count as bonded within 1.22 times the sum of their covalent radii plus 0.1 Å, and hollows of different stacking aren't told apart.", "search": "The learned potential PET-MAD began 18 scans and 40 guesses with the bonds half made, and refined the lowest, which it also tried at 24 other places. Another learned potential climbed from 32 copies of the lowest tops. DFT tried 3 of the lowest paths, and a lower one may exist. Moves between sites and conformers are taken to be faster than the step. One calculator jumped between all these structures, which is the likely cause of any warning on its trajectory's energy.", "known_errors": ["Against 15 barriers of small molecules on Ru, Rh, Ir and NiAl, derived from measurements (three are those of functionals that match molecular beams, one of them RPBE), the mean absolute error was 0.41 eV (46% of the mean size) in rev-vdW-DF2, 0.50 (55%) in r²SCAN+rVV10, 0.35 (39%) in optB88-vdW and 0.16 (18%) in RPBE. On average rev-vdW-DF2 put the 7 from the gas 0.56 eV (77%) too low, the 5 splittings on the surface 0.29 eV (31%) too low and the 3 recombinations 0.28 eV (22%) too high. In rev-vdW-DF2, 29 differences between them of over 0.2 eV (0.87 on average) were 58% off, and 86% had the right sign. So rev-vdW-DF2 missed our pass mark (0.2 eV and 25%, with differences under 50% off and 85% right in sign). RPBE met it. Trends between faces are barely tested. No measured case had a halogen, a precursor or a large ligand, or was on Mo or a silicide.", "A random 162 steps were searched again on PET-MAD alone, about three times as hard and from another seed. In rev-vdW-DF2 its top was over 0.1 eV lower (about 14% of a typical barrier) in 24, and that much higher in 11. Only 10 of the lower ones were converged saddles that lead to the products, and those were at most 0.5 eV lower.", "As a test of the program alone, VASP made r²SCAN+rVV10 single points on the same structures for 1099 steps of smaller fragments without spin. Its barriers differed from our DFT code's by a mean 0.004 eV (0.6% of their mean size), and by at most 0.03."], "outcome": "On the lowest proposed path DFT found no saddle, and its start relaxed straight to the products. The top is no stationary point: DFT relaxed it with its reacting coordinates held where PET-MAD's path was highest, and with springs on any other bond within the adsorbate that was about to part.", "top_above_the_reactants_eV": {"rev-vdW-DF2": 0.36, "r²SCAN+rVV10": 0.44, "optB88-vdW": 0.37, "RPBE": 0.54, "range": "0.18 eV, 42% of their mean size (0.08 eV without RPBE)"}, "reaction_energy_eV": {"rev-vdW-DF2": -0.42, "r²SCAN+rVV10": -0.39, "optB88-vdW": -0.38, "RPBE": -0.13, "range": "0.29 eV, 88% of their mean size (0.04 eV without RPBE)", "signs": "agree"}, "rates": {"about": "By transition-state theory, at kT/h over the highest in free energy of the top and the two sides, with no tunnelling, diffusion or count of equivalent paths. Where two fragments meet, a constant is per site, and is to be multiplied by both coverages. The adsorbate's atoms vibrate harmonically on a rigid slab, with imaginary modes and those under 50 cm⁻¹ raised to that, which understates the entropy of what is loosely bound.", "°C": [200, 300, 400], "forward": {"rev-vdW-DF2_zero_point_change_to_the_top_eV": -0.1, "rev-vdW-DF2_prefactor_over_the_top_at_300_°C_per_s": "4.3e+11", "log10_rate_constant_per_s": {"rev-vdW-DF2": [8.8, 9.3, 9.7], "r²SCAN+rVV10": [8.0, 8.6, 9.1], "optB88-vdW": [8.8, 9.3, 9.6], "RPBE": [6.9, 7.7, 8.3], "range": [1.9, 1.6, 1.4], "range_without_RPBE": [0.8, 0.7, 0.6]}}, "backward": {"rev-vdW-DF2_zero_point_change_to_the_top_eV": -0.13, "rev-vdW-DF2_prefactor_over_the_top_at_300_°C_per_s": "1.4e+13", "log10_rate_constant_per_s": {"rev-vdW-DF2": [6.2, 7.4, 8.3], "r²SCAN+rVV10": [5.7, 7.0, 7.9], "optB88-vdW": [6.6, 7.8, 8.6], "RPBE": [7.4, 8.4, 9.1], "range": [1.7, 1.4, 1.2], "range_without_RPBE": [0.9, 0.8, 0.7]}}}, "in_rev-vdW-DF2": {"apart": {"Me-amd*": "N to 1 Ru (×2)", "CH3OH*": "O to 1 Ru", "HMe-amd*": "N to 2 Ru; C to 1 Ru; N to 1 Ru", "CH3O*": "O to 2 Ru"}, "along_the_path": {"top": {"eV_against_the_top_on_the_structures_mesh": 0.0, "parting_O20–H21_Å": 1.11, "forming_N5–H21_Å": 1.42, "bonded": "N to 1 Ru (×2); C to 1 Ru; O to 1 Ru"}, "after": {"eV_against_the_top_on_the_structures_mesh": -0.41, "parting_O20–H21_Å": 1.9, "forming_N5–H21_Å": 1.04, "bonded": "N to 1 Ru (×2); C to 1 Ru; O to 1 Ru"}}, "at_the_top": {"bonds_to_the_slab_Å": {"N5–Ru(s)": [2.09], "C6–Ru(s)": [2.27], "N11–Ru(s)": [1.97], "O20–Ru(s)": [2.09]}, "own_bonds_Å": {"C1–N5": 1.47, "N5–C6": 1.4, "C6–C7": 1.51, "C6–N11": 1.39, "N11–C12": 1.46, "C16–O20": 1.43}, "bader_charge_e": -0.55, "bader_charges_e": {"C1": 0.32, "N5": -1.05, "C6": 0.69, "C7": 0.02, "N11": -1.0, "C12": 0.33, "C16": 0.48, "O20": -1.09}, "work_function_eV": {"clean": 4.87, "with_it": 4.06}, "d_band_centre_of_the_bonded_atoms_when_clean_eV": -1.32, "largest_move_of_a_slab_atom_Å": 0.07, "wavenumbers_cm-1": "161i 51 61 98 101 124 132 157 162 167 173 185 214 246 247 307 325 384 399 463 545 592 738 870 948 989 1025 1036 1058 1069 1085 1107 1129 1136 1146 1223 1246 1332 1345 1384 1391 1404 1412 1418 1418 1421 1428 1429 1433 1445 1594 2885 2897 2899 2909 2944 2960 2969 2976 2979 2994 3014 3035", "structure_Å": "C1 0.00 0.00 2.51; H2 0.64 0.88 2.35; H3 0.48 -0.88 2.04; H4 -0.09 -0.19 3.60; N5 -1.32 0.29 1.95; C6 -2.27 -0.73 1.81; C7 -3.69 -0.41 2.23; H8 -3.94 0.63 1.99; H9 -3.80 -0.56 3.32; H10 -4.41 -1.06 1.71; N11 -1.86 -2.06 1.75; C12 -2.61 -3.07 2.50; H13 -2.10 -4.03 2.38; H14 -3.65 -3.19 2.13; H15 -2.64 -2.81 3.57; C16 -3.07 3.22 2.77; H17 -3.03 2.76 3.77; H18 -2.94 4.31 2.87; H19 -4.06 3.03 2.30; O20 -2.01 2.70 1.97; H21 -1.78 1.62 2.12; Ru(s) -1.60 0.27 -0.12; Ru(s) -1.24 -2.39 -0.09; Ru(s) -1.83 3.00 -0.10"}}, "notes": ["Another path has a saddle in rev-vdW-DF2, at +0.32 eV from this top."], "run_times": ["a search for a fragment's poses with the learned potential PET-MAD (95 atoms): 1,066 s on 16 vCPUs (Intel Xeon).", "a search for a step's saddles with the learned potential PET-MAD (101 atoms): 1,130 s on 16 vCPUs (AMD EPYC).", "rev-vdW-DF2 search for a saddle and its ends in our DFT code, with the learned potential PET-MAD choosing the steps, 2 runs (101 atoms): 156 to 1,194 s each on 16 vCPUs (AMD EPYC).", "rev-vdW-DF2 relaxation of a slab in our DFT code (80 atoms): 45 s on 16 vCPUs (AMD EPYC).", "rev-vdW-DF2 single point on a slab in our DFT code, with a search for lower electronic states, 3 runs (80 to 101 atoms): 31 to 504 s each on 16 vCPUs (AMD EPYC).", "r²SCAN+rVV10 single point on a slab in our DFT code, with a search for lower electronic states, 2 runs (80 to 101 atoms): 170 to 354 s each on 16 vCPUs (AMD EPYC).", "optB88-vdW single point on a slab in our DFT code, with a search for lower electronic states, 2 runs (80 to 101 atoms): 45 to 112 s each on 16 vCPUs (AMD EPYC, Intel Xeon).", "RPBE single point on a slab in our DFT code, with a search for lower electronic states, 2 runs (80 to 101 atoms): 39 to 51 s each on 16 vCPUs (AMD EPYC).", "searches for saddles and their ends with a learned potential, and not DFT (101 atoms): 32 s on one shared H100.", "rev-vdW-DF2 force constants of an adsorbate by finite differences in our DFT code, 4 runs (101 atoms): 844 to 2,595 s each on 16 vCPUs (AMD EPYC, Intel Xeon)."]}